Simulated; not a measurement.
{"formula": "Ca8Ga2Al", "space_group": "Immm", "property": "plasma frequency and Fermi velocity", "method": {"name": "r²SCAN", "program": "The DFT code and BoltzTraP2 26.3.1", "known_error": "In our tests on 28 metals, its plasma frequencies missed the measured ones by 13% in the median and were mostly too high, most of all in the magnets Fe and FeSn, at 1.7 and 2.6 times the measured."}, "notes": ["BoltzTraP2 interpolated the bands from 112 irreducible k-points. The sums over the Fermi surface are at 300 K, without spin–orbit coupling. The plasma frequency is Drude's, unscreened. All electrons are taken to have one mean free path λ, which isn't calculated. Correlations that make electrons heavier are left out.", "These are the figures of the magnetic order that is given, and can change much with that order."], "caution": "The crystal's structure or ground state is in some doubt; see the notes after the results.", "values": {"plasma_frequency_eV": 1.82, "rms_fermi_velocity_1e5_m_per_s": 3.6, "resistivity_times_mean_free_path_1e-16_ohm_m2": 56.6, "lowest_plasma_frequency_eV": 1.53, "highest_plasma_frequency_eV": 2.14, "resistivity_times_mean_free_path_along_best_axis_1e-16_ohm_m2": 38.1, "resistivity_times_mean_free_path_along_worst_axis_1e-16_ohm_m2": 82.2, "spin_polarisation_of_current_percent": 13}, "structure": {"cell": {"a": 5.198, "b": 8.184, "c": 15.77}, "sites": [["Ca", "4g", 0, 0.3014, 0], ["Ca", "4i", 0, 0, 0.1501], ["Ca", "8l", 0, 0.2196, 0.3405], ["Ga", "4j", 0.5, 0, 0.3124], ["Al", "2b", 0, 0.5, 0.5]], "relaxed_in": "r²SCAN", "starting_structure": "a calculated one from the Alexandria database"}, "ground_state": {"method": "r²SCAN", "program": "dft", "energy_above_hull_meV_per_atom": 74, "magnetic_order": "ferromagnetic", "kind_of_order_is_decided_in_this_method": false}, "notes_on_the_results": {"notes": ["The plasma frequency is 2.14 eV along a, 1.75 along b and 1.53 along c, with a root mean square of 1.82.", "The resistivity times λ is 38.1 × 10⁻¹⁶ Ω m² along a, 68.7 along b and 82.2 along c, with a harmonic mean of 56.6.", "The mean plasma frequency is 1.37 eV for the majority spin and 1.20 eV for the minority spin, which add in squares. In these sums the two spins have 0.20 and 0.09 states per eV and atom, with root-mean-square velocities of 3.27 and 4.23 × 10⁵ m/s. With one relaxation time, the current's spin polarisation is 13%, in favour of the majority spin.", "The remaining notes are on the crystal's structure and ground state.", "Another structure of this formula, one from Alexandria in space group C2/m, lies 67 meV per atom below the crystal.", "The magnetic order is undecided, since the lowest states are too close to rank with confidence. DFT often gives a metal weak moments that the real one lacks, so this one's may not be real."]}, "run_times": {"this_property": ["r²SCAN single point with band energies, 3 runs (11 atoms, 300 k-points, spin-polarised): from 61 s (bands at 50 k-points) to 78 s (bands at 112 k-points) on 16 vCPUs (Intel Xeon), summing to 3.4 min.", "BoltzTraP2, band interpolation and Boltzmann transport, 2 runs (11 atoms, 18 bands): 4 s (50 irreducible k-points) and 4 s (112 irreducible k-points) on 4 vCPUs (AMD EPYC).", "Together these used 55 vCPU-minutes."]}}